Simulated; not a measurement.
{"series": "Permittivity and gap: anatase TiO₂, as a (001) film under biaxial strain", "what_changes": "the strain", "about": "These values are gathered from the members' own records, and the series may have further members that aren't given here. A pair of members is compared in the methods that have both. The methods disagree on it if two put it in opposite orders, each by more than any stated margin, and it's otherwise too close to tell if one is within that margin. Signs are counted likewise. A percentage is null where the mean size is within the margin. Agreement between methods doesn't show that they're right.", "quantities": [{"quantity": "1000 over the static permittivity normal to the film", "methods_and_checks": ["DFT in VASP at 0 K, in small ordered cells, from structures that the learned potential PET-MAD proposed. Each functional has its own relaxations. A ferroelectric cell's permittivity is that of one frozen domain. So a dopant or strain that makes it more polar can lower it here, and yet raise it at room temperature, by bringing the Curie point nearer. No such permittivity has a check against measurements. Of the checks against measurements that bear on such cells, r²SCAN+rVV10 passed 1 and missed 3, as the members' records say."], "members": [{"member": "−3%", "note": "Its own record lists a doubt.", "r²SCAN+rVV10": 37.5, "PBEsol": 35.5, "LDA": 38.5}, {"member": "−2%", "r²SCAN+rVV10": 36.5, "PBEsol": 34.4, "LDA": 37.2}, {"member": "−1%", "r²SCAN+rVV10": 36.0, "PBEsol": 33.8, "LDA": 36.5}, {"member": "−0.5%", "r²SCAN+rVV10": 35.9, "PBEsol": 33.7, "LDA": 36.4}, {"member": "0%", "r²SCAN+rVV10": 36.0, "PBEsol": 33.8, "LDA": 36.5}, {"member": "+0.5%", "r²SCAN+rVV10": 36.3, "PBEsol": 34.0, "LDA": 36.7}, {"member": "+1%", "r²SCAN+rVV10": 36.6, "PBEsol": 34.4, "LDA": 36.9}, {"member": "+2%", "r²SCAN+rVV10": 37.6, "PBEsol": 35.4, "LDA": 37.8}, {"member": "+3%", "r²SCAN+rVV10": 25.5, "PBEsol": 20.1, "LDA": 35.8}], "agreement": {"margin": 0.5, "all methods": {"on_each_member's_sign": {"agree": 9, "disagree": 0}, "on_each_pair's_order": {"agree": 21, "disagree": 0, "too_close_to_tell": 15}}, "PBEsol against r²SCAN+rVV10": {"on_each_member's_sign": {"agree": 9, "disagree": 0}, "on_each_pair's_order": {"agree": 24, "disagree": 0, "too_close_to_tell": 12}, "mean_difference": -2.53, "mean_absolute_difference_as_percent_of_the_mean_size": 7.2, "mean_absolute_difference_in_changes_between_members_as_percent_of_their_mean_size": 25.9}, "LDA against r²SCAN+rVV10": {"on_each_member's_sign": {"agree": 9, "disagree": 0}, "on_each_pair's_order": {"agree": 21, "disagree": 0, "too_close_to_tell": 15}, "mean_difference": 1.6, "mean_absolute_difference_as_percent_of_the_mean_size": 4.5, "mean_absolute_difference_in_changes_between_members_as_percent_of_their_mean_size": 78.5}}}, {"quantity": "1000 over the mean static permittivity", "methods_and_checks": ["DFT in VASP at 0 K, in small ordered cells, from structures that the learned potential PET-MAD proposed. Each functional has its own relaxations. A ferroelectric cell's permittivity is that of one frozen domain. So a dopant or strain that makes it more polar can lower it here, and yet raise it at room temperature, by bringing the Curie point nearer. No such permittivity has a check against measurements. Of the checks against measurements that bear on such cells, r²SCAN+rVV10 passed 1 and missed 3, as the members' records say."], "members": [{"member": "−3%", "note": "Its own record lists a doubt.", "r²SCAN+rVV10": 31.2, "PBEsol": 29.8, "LDA": 32.6}, {"member": "−2%", "r²SCAN+rVV10": 27.9, "PBEsol": 26.4, "LDA": 29.2}, {"member": "−1%", "r²SCAN+rVV10": 24.5, "PBEsol": 22.9, "LDA": 25.9}, {"member": "−0.5%", "r²SCAN+rVV10": 22.8, "PBEsol": 21.1, "LDA": 24.1}, {"member": "0%", "r²SCAN+rVV10": 20.9, "PBEsol": 19.2, "LDA": 22.4}, {"member": "+0.5%", "r²SCAN+rVV10": 19.0, "PBEsol": 17.3, "LDA": 20.6}, {"member": "+1%", "r²SCAN+rVV10": 16.9, "PBEsol": 15.1, "LDA": 18.6}, {"member": "+2%", "r²SCAN+rVV10": 12.1, "PBEsol": 10.2, "LDA": 14.2}, {"member": "+3%", "r²SCAN+rVV10": 13.5, "PBEsol": 11.8, "LDA": 10.4}], "agreement": {"margin": 0.4, "all methods": {"on_each_member's_sign": {"agree": 9, "disagree": 0}, "on_each_pair's_order": {"agree": 35, "disagree": 1}}, "PBEsol against r²SCAN+rVV10": {"on_each_member's_sign": {"agree": 9, "disagree": 0}, "on_each_pair's_order": {"agree": 36, "disagree": 0}, "mean_difference": -1.67, "mean_absolute_difference_as_percent_of_the_mean_size": 7.9, "mean_absolute_difference_in_changes_between_members_as_percent_of_their_mean_size": 2.2}, "LDA against r²SCAN+rVV10": {"on_each_member's_sign": {"agree": 9, "disagree": 0}, "on_each_pair's_order": {"agree": 35, "disagree": 1}, "mean_difference": 1.02, "mean_absolute_difference_as_percent_of_the_mean_size": 8.2, "mean_absolute_difference_in_changes_between_members_as_percent_of_their_mean_size": 16.4}}}, {"quantity": "the permittivity between fields of ±1 MV/cm normal to the film", "methods_and_checks": ["DFT in VASP at 0 K, in small ordered cells, from structures that the learned potential PET-MAD proposed. Each functional has its own relaxations. Of the checks against measurements that bear on such cells, r²SCAN+rVV10 passed none and missed 1, as the members' records say."], "members": [{"member": "−3%", "note": "Its own record lists a doubt.", "r²SCAN+rVV10": 26.6, "PBEsol": 28.2, "LDA": 26.0}, {"member": "−2%", "r²SCAN+rVV10": 27.4, "PBEsol": 29.1, "LDA": 26.9}, {"member": "−1%", "r²SCAN+rVV10": 27.8, "PBEsol": 29.5, "LDA": 27.4}, {"member": "−0.5%", "r²SCAN+rVV10": 27.9, "PBEsol": 29.7, "LDA": 27.5}, {"member": "0%", "r²SCAN+rVV10": 27.8, "PBEsol": 29.6, "LDA": 27.4}, {"member": "+0.5%", "r²SCAN+rVV10": 27.6, "PBEsol": 29.4, "LDA": 27.3}, {"member": "+1%", "r²SCAN+rVV10": 27.4, "PBEsol": 29.0, "LDA": 27.1}, {"member": "+2%", "r²SCAN+rVV10": 26.6, "PBEsol": 28.2, "LDA": 26.4}, {"member": "+3%", "r²SCAN+rVV10": 39.3, "PBEsol": 48.7, "LDA": 28.1}], "agreement": {"margin": 0.8, "all methods": {"on_each_member's_sign": {"agree": 9, "disagree": 0}, "on_each_pair's_order": {"agree": 12, "disagree": 0, "too_close_to_tell": 24}}, "PBEsol against r²SCAN+rVV10": {"on_each_member's_sign": {"agree": 9, "disagree": 0}, "on_each_pair's_order": {"agree": 16, "disagree": 0, "too_close_to_tell": 20}, "mean_difference": 2.56, "mean_absolute_difference_as_percent_of_the_mean_size": 8.9, "mean_absolute_difference_in_changes_between_members_as_percent_of_their_mean_size": 57.8}, "LDA against r²SCAN+rVV10": {"on_each_member's_sign": {"agree": 9, "disagree": 0}, "on_each_pair's_order": {"agree": 12, "disagree": 0, "too_close_to_tell": 24}, "mean_difference": -1.59, "mean_absolute_difference_as_percent_of_the_mean_size": 5.5, "mean_absolute_difference_in_changes_between_members_as_percent_of_their_mean_size": 81.0}}}, {"quantity": "the gap, in eV", "methods_and_checks": ["DFT in VASP at 0 K, in small ordered cells, from structures that the learned potential PET-MAD proposed. Each functional has its own relaxations, but for the hybrids and any G₀W₀, which are on the r²SCAN+rVV10 structures. Of the checks against measurements that bear on such cells, HSE06 passed 1 and missed none, as the members' records say."], "members": [{"member": "−3%", "note": "Its own record lists a doubt.", "r²SCAN+rVV10": 2.87, "PBEsol": 2.46, "LDA": 2.45, "HSE06": 4.03, "dielectric-dependent hybrid": 3.85}, {"member": "−2%", "r²SCAN+rVV10": 2.75, "PBEsol": 2.34, "LDA": 2.33, "HSE06": 3.9, "dielectric-dependent hybrid": 3.72}, {"member": "−1%", "r²SCAN+rVV10": 2.64, "PBEsol": 2.23, "LDA": 2.21, "HSE06": 3.79, "dielectric-dependent hybrid": 3.61}, {"member": "−0.5%", "r²SCAN+rVV10": 2.59, "PBEsol": 2.19, "LDA": 2.16, "HSE06": 3.74, "dielectric-dependent hybrid": 3.55, "G₀W₀": 3.96}, {"member": "0%", "r²SCAN+rVV10": 2.55, "PBEsol": 2.14, "LDA": 2.11, "HSE06": 3.69, "dielectric-dependent hybrid": 3.5}, {"member": "+0.5%", "r²SCAN+rVV10": 2.49, "PBEsol": 2.09, "LDA": 2.06, "HSE06": 3.64, "dielectric-dependent hybrid": 3.44}, {"member": "+1%", "r²SCAN+rVV10": 2.44, "PBEsol": 2.05, "LDA": 2.0, "HSE06": 3.59, "dielectric-dependent hybrid": 3.39}, {"member": "+2%", "r²SCAN+rVV10": 2.36, "PBEsol": 1.96, "LDA": 1.91, "HSE06": 3.5, "dielectric-dependent hybrid": 3.29}, {"member": "+3%", "r²SCAN+rVV10": 2.42, "PBEsol": 2.04, "LDA": 1.86, "HSE06": 3.57, "dielectric-dependent hybrid": 3.39}], "agreement": {"margin": 0.02, "all methods": {"on_each_member's_sign": {"agree": 9, "disagree": 0}, "on_each_pair's_order": {"agree": 34, "disagree": 1, "too_close_to_tell": 1}}, "PBEsol against r²SCAN+rVV10": {"on_each_member's_sign": {"agree": 9, "disagree": 0}, "on_each_pair's_order": {"agree": 35, "disagree": 0, "too_close_to_tell": 1}, "mean_difference": -0.401, "mean_absolute_difference_as_percent_of_the_mean_size": 15.6, "mean_absolute_difference_in_changes_between_members_as_percent_of_their_mean_size": 5.9}, "LDA against r²SCAN+rVV10": {"on_each_member's_sign": {"agree": 9, "disagree": 0}, "on_each_pair's_order": {"agree": 34, "disagree": 1, "too_close_to_tell": 1}, "mean_difference": -0.447, "mean_absolute_difference_as_percent_of_the_mean_size": 17.4, "mean_absolute_difference_in_changes_between_members_as_percent_of_their_mean_size": 19.3}, "HSE06 against r²SCAN+rVV10": {"on_each_member's_sign": {"agree": 9, "disagree": 0}, "on_each_pair's_order": {"agree": 35, "disagree": 0, "too_close_to_tell": 1}, "mean_difference": 1.15, "mean_absolute_difference_as_percent_of_the_mean_size": 44.7, "mean_absolute_difference_in_changes_between_members_as_percent_of_their_mean_size": 3.1}, "dielectric-dependent hybrid against r²SCAN+rVV10": {"on_each_member's_sign": {"agree": 9, "disagree": 0}, "on_each_pair's_order": {"agree": 35, "disagree": 0, "too_close_to_tell": 1}, "mean_difference": 0.959, "mean_absolute_difference_as_percent_of_the_mean_size": 37.3, "mean_absolute_difference_in_changes_between_members_as_percent_of_their_mean_size": 9.1}}}]}